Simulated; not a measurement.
{"formula": "BaSrMgWO6", "space_group": "F-43m", "property": "dielectric response", "method": {"name": "r²SCAN perturbation theory, at 0 K", "program": "dft", "known_error": "In our tests against measurements, in r²SCAN, electronic permittivities under 5, in transition metals' compounds, were typically 10% off (4 crystals), and static ones from 20 to 40 were 16% off (20, mostly measured at room temperature)."}, "notes": ["The indices and the reflectance, at normal incidence, hold well below the gap and above the vibrations, and the polarisability is by Clausius and Mossotti's relation.", "Tensors have x along a and y in the plane of a and b, and a Born tensor is that of the atom at its site's listed position, with a row for each direction of the field.", "The listed frequencies are harmonic, at Γ and transverse, with each degenerate set given once. Stability away from Γ wasn't calculated.", "The static permittivity is for a cell that keeps its shape, so it leaves out any part from a piezoelectric strain.", "The values leave out spin–orbit coupling.", "The remaining notes are on the crystal's structure and ground state.", "In a wide-gap oxide of Ti, V, Nb, Ta, Mo or W, the gap in r²SCAN is typically 0 to 15% below the measured edge of absorption, by our tests."], "caution": "Some of these results are doubtful; see the notes after them.", "structure": {"cell": {"a": 8.017}, "sites": [["Ba", "4a", 0, 0, 0], ["Sr", "4b", 0.5, 0.5, 0.5], ["Mg", "4c", 0.25, 0.25, 0.25], ["W", "4d", 0.75, 0.75, 0.75], ["O", "24g", 0.5101, 0.25, 0.25]], "relaxed_in": "r²SCAN", "starting_structure": "a calculated one from the Materials Project"}, "values": {"static_permittivity": 25.3, "electronic_permittivity": 4.14, "ionic_permittivity": 21.1, "refractive_index": 2.03, "principal_refractive_indices": [2.035, 2.035, 2.035], "birefringence": 0.0, "reflectance_below_the_gap": 0.116, "electronic_polarisability_Å3_per_formula_unit": 15.7, "static_permittivity_tensor": [[25.3, 0, 0], [0, 25.3, 0], [0, 0, 25.3]], "electronic_permittivity_tensor": [[4.14, 0, 0], [0, 4.14, 0], [0, 0, 4.14]], "born_charges_e": [{"site": "Ba", "mean": 2.77}, {"site": "Sr", "mean": 2.59}, {"site": "Mg", "mean": 2.83}, {"site": "W", "mean": 6.62}, {"site": "O", "mean": -2.47, "tensor": [[-3.68, 0, 0], [0, -1.86, 0.1], [0, 0.1, -1.86]]}], "infrared_active_frequencies_cm-1": [101, 141, 294, 345, 445, 622], "permittivity_that_each_adds": [9.17, 2.57, 8.23, 0.15, 0.06, 0.94], "other_optical_frequencies_cm-1": [13, 263, 588, 839], "highest_polar_longitudinal_frequency_cm-1": 740}, "ground_state": {"method": "r²SCAN", "program": "dft", "energy_above_hull_meV_per_atom": 11, "magnetic_order": "none"}, "notes_on_the_results": {"notes": ["The k-mesh may be coarse for the vibrations. It wasn't refined further, since a small error in their forces would change the static permittivity by under 4%.", "Of the 21.1 that the ions add to the mean permittivity, 9.17 comes from the vibration at 101 cm⁻¹ (kinetic energy 81% Sr and 10% O), 8.23 from that at 294 cm⁻¹ (63% O, 24% W and 12% Mg) and 2.57 from that at 141 cm⁻¹ (72% Ba and 17% W). The polar vibrations' mean frequency, weighted by what each adds and taken over inverse squares, is 136 cm⁻¹.", "The lowest optical vibration's kinetic energy is 100% O, and the highest one's 100% O.", "The lowest frequency is too near zero to tell whether the crystal would distort, since for such a vibration a real one under 20 cm⁻¹ can't be told from an imaginary one."]}, "run_times": {"this_property": ["r²SCAN DFPT Γ-point phonons, permittivity and Born charges with their ground state (10 atoms, 4×4×4 k-mesh, further k-points of its own for the field's response): 33 s on 4 vCPUs (AMD EPYC)."]}}